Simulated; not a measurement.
{"formula": "AcAuSbH", "space_group": "P3m1", "property": "spin–orbit splittings at the band edges", "method": {"name": "r²SCAN with spin–orbit coupling", "program": "dft", "known_error": "In our tests on 11 semiconductors with no atom heavier than tellurium, r²SCAN's split-off energies were typically 5% under the measured ones (in Carrier and Wei, arXiv:cond-mat/0403409), while its gaps are usually too narrow, and its spin splittings have had only one test against measurement (Sakano et al., arXiv:1205.3005)."}, "notes": ["The bands, and so the gap, were made self-consistent with spin–orbit coupling, with no atom moved.", "Coordinates of k are in the reciprocal axes of the conventional cell.", "The remaining notes are on the crystal's structure and ground state.", "With spin–orbit coupling a gap in r²SCAN is usually too narrow, so it needn't be nearer the real one than the gap without."], "caution": "Some of these results are doubtful; see the notes after them.", "values": {"r²SCAN_gap_without_the_coupling_eV": 0.21, "r²SCAN_gap_with_the_coupling_eV": 0.07, "valence_top_at": "near k = (0, 0, 0.49)", "conduction_bottom_at": "near k = (0.01, 0, 0)", "valence_spin_splitting_meV": 20, "valence_spin_splitting_coefficient_α_eV_Å": 0.54, "conduction_spin_splitting_meV": 4, "conduction_spin_splitting_coefficient_α_eV_Å": 0.27}, "structure": {"cell": {"a": 4.639, "c": 4.831}, "sites": [["Ac", "1a", 0, 0, 0], ["Au", "1b", "1/3", "2/3", 0.4103], ["Sb", "1c", "2/3", "1/3", 0.5557], ["H", "1b", "1/3", "2/3", 0.0407]], "relaxed_in": "r²SCAN", "starting_structure": "a calculated one from the Alexandria database"}, "ground_state": {"method": "r²SCAN", "program": "dft", "energy_above_hull_meV_per_atom": 0, "magnetic_order": "none"}, "notes_on_the_results": {"notes": ["In so narrow a gap the coupling may have inverted the bands, which this calculation doesn't check.", "r²SCAN's gap with the coupling, 0.07 eV, is well under HSE06's with spin–orbit coupling, 0.21, which can make the spin splittings many times too large.", "Without the coupling, neither edge is a threefold level that lies clear of the other bands, so no split-off energy is given.", "Spins at the valence edge: the band's two branches lie 20 meV apart. The edge lies 0.019 Å⁻¹ from A, where time reversal makes them meet, and 5.2 meV higher than the band there. Near A they part by 2αk, with a linear coefficient α of 0.54 eV Å along [0 0 1] and next to nothing across it. The two branches carry next to no spin.", "Spins at the conduction edge: the band's two branches lie 4.5 meV apart. The edge lies 0.008 Å⁻¹ from Γ, where time reversal makes them meet, and 1.2 meV lower than the band there. Near Γ they part by 2αk, with a linear coefficient α of 0.27 eV Å across [0 0 1] and next to nothing along it. The spins circle round the point at right angles to k, in Rashba's pattern. Their component along any one axis makes up at most 50% of their squared length, with each direction of k weighted by its splitting squared. Rashba's pattern makes up 100% of the spins' squared length, with the same weights.", "The remaining notes are on the crystal's structure and ground state.", "Without spin–orbit coupling, a narrow gap in r²SCAN of a compound of Sb, Te, Hg or Tl can be too wide as well as too narrow."]}, "run_times": {"this_property": ["r²SCAN+SOC single point with band energies (4 atoms, 180 k-points, with a search for the band edges over many further k-points): 43 s on 16 vCPUs (Intel Xeon)."]}}